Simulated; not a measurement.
{"title": "A matched pair for the selective deposition of Al₂O₃: AlMe₃, with aniline as the inhibitor, on W(110) and on SiO₂", "precursor": "AlMe₃ [trimethylaluminium]", "inhibitor": "aniline", "co-reactant": "H₂O [water]", "series": ["Selective deposition: each precursor, after aniline, on two surfaces. The first is bare W(110), and the second is amorphous SiO₂ with 4.1 OH per nm²", "Selective deposition: AlMe₃ [trimethylaluminium], after each inhibitor, on two surfaces. The first is bare W(110), and the second is amorphous SiO₂ with 4.1 OH per nm²"], "method": "Plane-wave PAW DFT, on periodic slabs. Learned potentials quenched any glass and proposed the poses and paths, and r²SCAN+rVV10 refined the lowest, so it gives the structures, bond lengths and charges. The other functionals' energies are single points on those structures, with hybrids only where the slab has a gap. A lower pose or path may exist, and only a few sorts of first reaction were searched. On a layer those were up to three sorts at what is left of the surface, and one attack on the inhibitor.", "known_errors": "Such calculations failed our test of whether they predict a measured selectivity. A kinetic rule, which we fixed beforehand, turned their energies into a call of growth on one surface, on the other, or with no selectivity. It was right for 22 of 50 published cases (44%), where always saying “no selectivity” is right for 25. Of the 25 selective cases it got 6 and had 3 backwards, and it called 9 of the other 25 selective. Where all the functionals agreed it was right for 19 of 38. On 24 further cases it got 11, as does that same guess. This tests the slabs, the energies and that rule together, and says nothing of any one energy's accuracy. The simpler comparisons of rates that are given here weren't tested themselves, and neither they nor the methods' agreement should be read as a forecast of whether or where a film grows. Each surface is one small, ideal patch, which is taken to stay as it is. A rate is that of the most reactive site that was found, however scarce, so a face with few such sites can seem as reactive as one with many. Steps, grain boundaries, dirt, later reactions, the precursor's decomposition in the gas and the growth of nuclei are left out, so a ratio of first steps' rates isn't a film's selectivity. This method's transition states missed our check against measurements: r²SCAN+rVV10 put 18 of 19, mostly of small molecules on silicon and metals, lower against the gas than experiments do, and was off by 0.38 eV on average (76% of their mean size, or 3.7 decades in a rate at 250 °C), and rev-vdW-DF2 by 0.30 eV (59%). A second check judged r²SCAN+rVV10's mean errors by pass marks that we fixed beforehand. Its measurements are mostly of small molecules, and its desorptions mostly of weakly bound ones, near 200 K. The 55 free-energy barriers to desorption from metals were 22% off, mostly too high, which passes, but is no better than guessing one value for all (rev-vdW-DF2 was 30% off, mostly too low, and misses). Without Au and Ag r²SCAN+rVV10's error is 32%, which would miss. The 31 on bare oxides and graphite were 18% off, which passes (rev-vdW-DF2 was 29% off, and misses). The 20 prefactors of desorption were 1.5 decades off, mostly too high, which only just passes, but is no better than guessing one value for all. The 16 free-energy barriers to a first reaction on metals were 26% off, mostly too low, which misses (rev-vdW-DF2 was 26% off, mostly too low, and misses). The 14 free-energy barriers to a layer's decomposition on metals were 51% off, mostly too high, which misses, and is no better than guessing one value for all (rev-vdW-DF2 was 50% off, and misses). The worst was four times too high, in a perfect layer that left its fragments no free site, and 3 more layers gave no value. The 10 chances that a precursor reacts at a collision were 4.2 decades off, too high in 8, which misses, and is no better than guessing one value for all (rev-vdW-DF2 was 4.0 decades off, too high in 8, and misses). About half of those references are our estimates from the dose that saturates a face, whereas the calculation is for its best site. The 12 chances that H₂ or CH₄ reacts at a collision with a metal were 1.6 decades off, too high in 12, which passes (rev-vdW-DF2 was 1.0 decades off, too high in 10, and passes). The 43 full layers' densities were 27% off, which misses. On metals the outcome was right for 42 of 43 molecules that react on heating, and 18 of 27 that leave whole, which misses. Another 5 of its slowest cases hadn't ended. No rate was checked for a precursor of Mo, Ru or Hf, on a native oxide, or for any precursor on a layer. The SiO₂ slab isn't in its lowest form. The values here count from the slab as it was prepared, unless they say otherwise.", "definitions": "Energies are electronic ones, in eV, with no zero-point term. A binding energy, a top and a reaction energy count from the surface and the molecule apart, and are negative where they lie lower. A reaction's top is its highest saddle, or what stands in for one, and its products may lie higher still. Its barrier is that top above the whole molecule's bound state, as it's given. No barrier was searched between that state and the gas or a path's start, so the desorption barrier is taken as the binding's size. A reaction's values are those of the site where its path was followed, and its product may lie lower at another. A table of the fastest reaction's rates takes each method's own fastest at each temperature. But on a layer each reaction's way in from the gas was followed too, and gives the top where it's the harder step. A layer's loss counts from the intact layer, with any co-reactant apart. It's that of one of the better-held molecules, so a weaker one may go sooner, and the last ones later. A method that has no value for it is given r²SCAN+rVV10's in the fates. Those and the uptakes are a freshly dosed layer's, before any co-reactant. A star marks what is bound to the surface, and ·H a molecule or ligand that has taken up a hydrogen.", "rates": {"about": "Rates are by transition-state theory, from each named method's energies on r²SCAN+rVV10's structures, with a value for each temperature. The spread is the range of the methods' logarithms. rev-vdW-DF2 and optB88-vdW are close kin, so their agreement shows little. Gases are ideal, with their translation, rigid rotation, symmetry number and spin. Calculated vibrations are r²SCAN+rVV10's harmonic ones, of the whole molecule and of the surface's light atoms that it engages. A small imaginary one counts as real, and any under 50 cm⁻¹ is raised to that. Estimated vibrations come from a rule of ours, which turns a gas's rigid motions into soft vibrations and is fitted to calculated ones, so their prefactors are only typical ones. On 919 calculated states, most of them outside that fit, it misses the free energy's thermal part by 12% on average (about 13-fold in a rate at 280 °C), and by far more with bulky ligands, so it's shifted to match a like calculated state where there is one. For a bulky precursor that is bonded or reacting on an insulator's layer, that shift instead comes from fits of ours to how tightly its structure is held, made on about 4,000 calculated states. With each face left out in turn, they miss those states' thermal part by 5% on average (about threefold in a rate at 250 °C). They're less sure in the most crowded states, and at a top that is no saddle. On a conductor's layer the same fits are used, and are less sure, since they were made on insulators. They're corrected there by half of their mean miss on the clean face, for that precursor or else for others. Every site is taken to cover 0.2 nm², to match the calculated one, to ignore its neighbours and to trap each molecule that strikes it while it's empty. Desorption follows from that by detailed balance. “At once” marks a constant over kT/h, about 10¹³ s⁻¹, where this theory fails and no spread is given. A reaction's rate is how fast an unreacted site is converted for good, if that were its only reaction. A product can fall back until its by-product leaves, or until a further step uses it up, which is assumed to take a second. Only the time that a site spends unreacted is counted, so a rate can exceed that step's. A reaction with no barrier, whose product lies below the bound molecule, is taken straight from the gas, with no wait as that molecule, so its rate is an upper limit. A layer's group that leaves as a molecule counts as lost only once it's in the gas. An H atom that splits off an arriving molecule on a metal is assumed not to return. The rate includes the wait for a molecule, so it can't exceed the collisions, and methods that all reach that limit may still differ on the barrier. Tunnelling, other conformers and a weakly bound molecule's free gliding are left out, so the spread isn't the whole error. These are single steps on an ideal face, and not rates of growth.", "celsius": [150, 250, 350], "pressures_Pa": {"precursor": 10, "inhibitor": 100, "co-reactant": 100}}, "surfaces": {"W(110)": {"is": "bare W(110)", "work_function_eV": {"r²SCAN+rVV10": 4.99}}, "SiO₂": {"is": "amorphous SiO₂ with 4.1 OH per nm²", "note": "This is one patch of 1.5 nm² of one glass, whose sites differ from each other and from other patches'. It has strained small rings, and hollows about 5 Å deep.", "slab's_band_edges_from_the_vacuum_eV": {"r²SCAN+rVV10": {"highest_filled": -8.15, "lowest_empty": -1.93}, "HSE06-D3(BJ)": {"highest_filled": -9.09, "lowest_empty": -1.75}}}}, "precursor_on_the_clean_surfaces": {"W(110)": {"cell": "1.13 nm², 64 atoms before the gas, 3×3 k-points and 510 eV", "whole_molecule": {"held_by": "3 bonds between its Al and the face's W and 3 bonds between its C and the face's W", "shortest_distances_Å": {"its Al to the face's W": 2.69, "its C to the face's W": 2.55}, "bader_charge_of_the_bound_molecule_e": 0.02, "binding_energy_eV": {"r²SCAN+rVV10": -2.26, "rev-vdW-DF2": -1.84, "optB88-vdW": -1.7, "spread": "0.56 eV (25%)"}, "vibrations": "calculated", "desorption": {"log10_prefactor_per_second_at_250_C": 19.8, "log10_rate_constant_per_second": {"r²SCAN+rVV10": [-6.9, -1.7, 1.7], "rev-vdW-DF2": [-1.9, 2.3, 5.1], "optB88-vdW": [-0.3, 3.6, 6.2], "spread": [6.6, 5.3, 4.5]}}}, "fastest_reaction_by_r²SCAN+rVV10_at_250_C": {"equation": "AlMe₃ → AlMe₂* + Me*", "doubts": ["Some of these results are doubtful; see the notes after them."], "sort": "scission of its Al–Me bond", "bader_charge_of_the_gas's_atoms_at_its_end_e": -0.25, "reaction_energy_eV": {"r²SCAN+rVV10": -3.26, "rev-vdW-DF2": -2.78, "optB88-vdW": -2.52, "spread": "0.74 eV (23%)"}, "vibrations": "calculated", "notes_on_the_results": {"doubts": ["No barrier was found on the path to its product, so its rate is an upper limit.", "In its product's settled form a further bond (Al–C) is 41% longer than in the gas, and so has all but parted.", "Its reaction energy is that of a lower form of the product, to which no way was calculated."]}}, "log10_rate_of_the_fastest_reaction_per_site_per_second": {"r²SCAN+rVV10": [4.5, 4.4, 4.4], "rev-vdW-DF2": [4.5, 4.4, 4.4], "optB88-vdW": [4.5, 4.4, 4.4], "spread": [0.0, 0.0, 0.0]}, "other_reactions": [{"equation": "AlMe₃ → C₃H₈Al* + H*, by C–H scission", "doubts": ["Some of these results are doubtful; see the notes after them."], "r²SCAN+rVV10": {"reaction_energy_eV": -2.81}, "notes_on_the_results": {"doubts": ["Another proposed path, which might be lower, came to nothing in DFT."]}}]}, "SiO₂": {"cell": "1.45 nm², 101 atoms before the gas, 1×1 k-points and 540 eV", "whole_molecule": {"held_by": "1 bond between its Al and the face's O", "shortest_distances_Å": {"its Al to the face's O": 1.99}, "bader_charge_of_the_bound_molecule_e": 0.03, "binding_energy_eV": {"r²SCAN+rVV10": -1.15, "rev-vdW-DF2": -0.95, "optB88-vdW": -1.08, "HSE06-D3(BJ)": -1.1, "ωB97M-V": -1.09, "spread": "0.20 eV (17%)"}, "vibrations": "calculated", "desorption": {"log10_prefactor_per_second_at_250_C": 18.2, "log10_rate_constant_per_second": {"r²SCAN+rVV10": [5.7, 8.1, 9.7], "rev-vdW-DF2": [8.0, 10.0, 11.3], "optB88-vdW": [6.4, 8.7, 10.2], "HSE06-D3(BJ)": [6.2, 8.5, 10.0], "ωB97M-V": [6.4, 8.6, 10.2], "spread": [2.3, 1.9, 1.6]}}}, "fastest_reaction_by_r²SCAN+rVV10_at_250_C": {"equation": "O–H* + AlMe₃ → O–AlMe₂* + CH₄", "sort": "exchange of its Me with the face's O–H", "lengths_at_its_top_Å": {"O–H, parting": 1.19, "Al–C, parting": 2.09, "H–C, forming": 1.46, "Al–O, forming": 2.98}, "barrier_eV": {"r²SCAN+rVV10": 0.24, "rev-vdW-DF2": 0.16, "optB88-vdW": 0.15, "HSE06-D3(BJ)": 0.22, "ωB97M-V": 0.37, "spread": "0.22 eV (92%)"}, "reaction_energy_with_the_by_product_in_the_gas_eV": {"r²SCAN+rVV10": -2.43, "rev-vdW-DF2": -2.33, "optB88-vdW": -2.48, "HSE06-D3(BJ)": -2.44, "ωB97M-V": -2.39, "spread": "0.15 eV (6%)"}, "the_same_with_the_product_settled_to_a_lower_form_which_the_rates_do_not_use_eV": {"r²SCAN+rVV10": -2.74, "rev-vdW-DF2": -2.54, "optB88-vdW": -2.68, "HSE06-D3(BJ)": -2.66, "ωB97M-V": -2.68, "spread": "0.20 eV (7%)"}, "desorption_barrier_of_the_by_product_eV": {"r²SCAN+rVV10": 0.21, "rev-vdW-DF2": 0.2, "optB88-vdW": 0.3, "HSE06-D3(BJ)": 0.24, "ωB97M-V": 0.22, "spread": "0.10 eV (48%)"}, "vibrations": "calculated", "log10_prefactor_per_second_at_250_C": 12.9}, "log10_rate_of_the_fastest_reaction_per_site_per_second": {"r²SCAN+rVV10": [4.5, 4.4, 4.4], "rev-vdW-DF2": [4.5, 4.4, 4.4], "optB88-vdW": [4.5, 4.4, 4.4], "HSE06-D3(BJ)": [4.5, 4.4, 4.4], "ωB97M-V": [4.5, 4.4, 4.3], "spread": [0.0, 0.0, 0.1]}, "other_reactions": [{"equation": "AlMe₃ → AlC₂H₆* + CH₃*", "r²SCAN+rVV10": {"reaction_energy_eV": -2.67}}]}}, "inhibitor_on_the_clean_surfaces": {"W(110)": {"cell": "1.13 nm², 64 atoms before the gas, 3×3 k-points and 510 eV", "whole_molecule": {"held_by": "10 bonds between its C and the face's W and 1 bond between its N and the face's W", "shortest_distances_Å": {"its C to the face's W": 2.19, "its N to the face's W": 2.28}, "its_most_stretched_bond": "C–C, by 6%", "bader_charge_of_the_bound_molecule_e": -1.12, "binding_energy_eV": {"r²SCAN+rVV10": -3.68, "rev-vdW-DF2": -3.2, "optB88-vdW": -2.91, "spread": "0.77 eV (21%)"}, "vibrations": "calculated", "desorption": {"log10_prefactor_per_second_at_250_C": 19.5, "log10_rate_constant_per_second": {"r²SCAN+rVV10": [-24.6, -16.1, -10.4], "rev-vdW-DF2": [-18.8, -11.5, -6.5], "optB88-vdW": [-15.3, -8.7, -4.2], "spread": [9.3, 7.4, 6.2]}}}, "fastest_reaction_by_r²SCAN+rVV10_at_250_C": {"equation": "aniline → NHPh* + H*, by N–H scission", "doubts": ["Some of these results are doubtful; see the notes after them."], "sort": "scission of its N–H bond", "lengths_at_its_top_Å": {"N–H, parting": 1.38}, "bader_charge_of_the_gas's_atoms_at_its_end_e": -1.82, "barrier_eV": {"r²SCAN+rVV10": 0.92, "rev-vdW-DF2": 0.89, "optB88-vdW": 0.91, "spread": "0.03 eV (3%)"}, "reaction_energy_eV": {"r²SCAN+rVV10": -3.94, "rev-vdW-DF2": -3.4, "optB88-vdW": -3.14, "spread": "0.80 eV (20%)"}, "vibrations": "calculated", "log10_prefactor_per_second_at_250_C": 13.5, "notes_on_the_results": {"doubts": ["By r²SCAN+rVV10 at 250 °C its H could return within a second, so its rate holds only if that H is carried off.", "Its reaction energy is that of a lower form of the product, to which no way was calculated."]}}, "log10_rate_of_the_fastest_reaction_per_site_per_second": {"r²SCAN+rVV10": [4.4, 5.3, 5.3], "rev-vdW-DF2": [4.8, 5.3, 5.3], "optB88-vdW": [4.5, 5.3, 5.3], "spread": [0.4, 0.0, 0.0]}, "other_reactions": [{"equation": "aniline → C₆H₆N* + H*, by C–H scission", "r²SCAN+rVV10": {"reaction_energy_eV": -3.82}}]}, "SiO₂": {"cell": "1.45 nm², 101 atoms before the gas, 1×1 k-points and 540 eV", "whole_molecule": {"held_by": "1 hydrogen bond between its N and the face's H", "shortest_distances_Å": {"its N to the face's H": 1.73}, "bader_charge_of_the_bound_molecule_e": 0.11, "binding_energy_eV": {"r²SCAN+rVV10": -1.13, "rev-vdW-DF2": -1.03, "optB88-vdW": -1.3, "HSE06-D3(BJ)": -1.16, "ωB97M-V": -1.17, "spread": "0.27 eV (24%)"}, "vibrations": "calculated", "desorption": {"log10_prefactor_per_second_at_250_C": 17.4, "log10_rate_constant_per_second": {"r²SCAN+rVV10": [5.1, 7.5, 9.0], "rev-vdW-DF2": [6.3, 8.5, 9.9], "optB88-vdW": [3.1, 5.8, 7.7], "HSE06-D3(BJ)": [4.7, 7.2, 8.8], "ωB97M-V": [4.7, 7.1, 8.7], "spread": [3.2, 2.7, 2.2]}}}, "fastest_reaction_by_r²SCAN+rVV10_at_250_C": {"equation": "OH* + aniline → NHPh* + H₂O", "doubts": ["Some of these results are doubtful; see the notes after them."], "sort": "condensation of its N–H with the face's O–H group", "lengths_at_its_top_Å": {"N–H, parting": 1.34, "O–H, parting": 1.34, "Si–N, forming": 1.85, "H–O, forming": 1.18}, "barrier_eV": {"r²SCAN+rVV10": 1.66, "rev-vdW-DF2": 1.54, "optB88-vdW": 1.68, "HSE06-D3(BJ)": 1.67, "ωB97M-V": 1.8, "spread": "0.26 eV (16%)"}, "desorption_barrier_of_the_by_product_eV": {"r²SCAN+rVV10": 0.5, "rev-vdW-DF2": 0.38, "optB88-vdW": 0.46, "HSE06-D3(BJ)": 0.39, "ωB97M-V": 0.47, "spread": "0.12 eV (24%)"}, "vibrations": "calculated", "log10_prefactor_per_second_at_250_C": 11.8, "notes_on_the_results": {"doubts": ["An approximate top stands in for its transition state, so its rate is rough.", "Its top is a saddle that a separate search of ours found, and wasn't converged again here."]}}, "log10_rate_of_the_fastest_reaction_per_site_per_second": {"r²SCAN+rVV10": [-6.4, -4.9, -4.1], "rev-vdW-DF2": [-5.8, -4.7, -4.0], "optB88-vdW": [-6.5, -3.6, -3.0], "HSE06-D3(BJ)": [-6.5, -4.7, -4.0], "ωB97M-V": [-8.1, -5.9, -5.0], "spread": [2.3, 2.3, 2.0]}, "other_reactions": [{"equation": "aniline → NHPh* + H*, by N–H scission, opening one of the face's Si–O bonds", "r²SCAN+rVV10": {"reaction_energy_eV": -0.46}, "notes_on_the_results": {"doubts": ["At 250 °C its product mostly falls back."]}}]}}, "inhibitor_layers": {"W(110)": {"form": "a layer of C₆H₆N from aniline, held by N–W and C–W bonds (aniline → C₆H₆N* + ½ H₂)", "molecules_in_the_cell": 4, "molecules_per_nm2": 2.7, "height_Å": 3.5, "bonds_to_the_face": {"N–W": {"for_each_molecule": 2.0, "mean_Å": 2.21}, "C–W": {"for_each_molecule": 6.0, "mean_Å": 2.4}}, "share_of_the_face_hidden_from_above": 0.9, "widest_opening_from_above_Å": 1.9, "widest_opening_with_one_missing_Å": 4.2, "energy_of_adding_the_first_eV": {"r²SCAN+rVV10": -3.16, "rev-vdW-DF2": -2.84, "optB88-vdW": -2.62, "spread": "0.54 eV (17%)"}, "loss_by_H₂O": {"equation": "C₆H₆N* + H₂O → aniline + OH*", "doubts": ["Some of these results are doubtful; see the notes after them."], "note": "In r²SCAN+rVV10 its top is crossed far faster than this, and the rate is set by the escape of what leaves.", "vibrations": "calculated", "notes_on_the_results": {"doubts": ["The layer is crowded, in that its weakest molecule gains 1.6 eV less than a lone one in r²SCAN+rVV10. Any one molecule's loss can relieve that, so a fast loss may only thin the layer."]}}}, "SiO₂": {"form": "a layer of C₆H₆N from aniline, held by N–Si bonds, in place of some of the face's OH (aniline + OH* → C₆H₆N* + H₂O)", "molecules_in_the_cell": 5, "molecules_per_nm2": 3.4, "height_Å": 3.9, "bonds_to_the_face": {"N–Si": {"mean_Å": 1.7}}, "hydrogen_bonds": {"the face's O–H to its N": {"for_each_molecule": 0.2, "mean_Å": 1.78}, "its N–H to the face's O": {"for_each_molecule": 0.2, "mean_Å": 2.17}}, "share_of_the_face_hidden_from_above": 0.81, "widest_opening_from_above_Å": 3.2, "widest_opening_with_one_missing_Å": 4.3, "energy_of_adding_the_first_eV": {"r²SCAN+rVV10": 0.11, "rev-vdW-DF2": 0.12, "optB88-vdW": -0.07, "HSE06-D3(BJ)": -0.05, "ωB97M-V": 0.0, "spread": "0.19 eV (173%)"}, "notes_on_the_results": {"doubts": ["By r²SCAN+rVV10 this form wouldn't be taken up in 100 s at 100 Pa and then stay for a second, between 100 and 300 °C, so the layer may not form.", "At 200 °C, with the inhibitor at 100 Pa and what it gives off at 0.1 Pa, this layer's free energy is about 0.4 eV a cell above that of a layer of 1 molecule, by r²SCAN+rVV10 and a lone molecule's thermal terms. So it would fill only with more of the inhibitor, or less of that gas."]}}}, "precursor_on_a_full_layer": {"W(110)": {"cell": "1.48 nm², with 136 atoms in the slab and its layer, 2×2 k-points and a cutoff of 510 eV", "whole_molecule": {"held_by": "bonding of its Al to an inhibitor's N", "shortest_distances_Å": {"its Al to an inhibitor's N": 2.08}, "height_of_its_Al_above_the_undisturbed_layer's_highest_heavy_atom_Å": -0.4, "bader_charge_of_the_bound_molecule_e": 0.01, "binding_energy_eV": {"r²SCAN+rVV10": -1.16, "rev-vdW-DF2": -0.93, "optB88-vdW": -1.1, "spread": "0.23 eV (20%)"}, "vibrations": "estimated", "desorption": {"log10_prefactor_per_second_at_250_C": 19.3, "log10_rate_constant_per_second": {"r²SCAN+rVV10": [6.3, 8.8, 10.5], "rev-vdW-DF2": [9.1, 11.1, 12.4], "optB88-vdW": [7.1, 9.4, 11.0], "spread": [2.8, 2.3, 1.9]}}}, "fastest_reaction_by_r²SCAN+rVV10_at_250_C": {"equation": "[C₆H₅N]H* + AlMe₃ → [C₆H₅N]AlMe₂* + CH₄, where the inhibitor's group is in square brackets", "sort": "an attack at the inhibitor's own N–H", "lengths_at_its_top_Å": {"N–H, parting": 1.35, "Al–C, parting": 2.17, "H–C, forming": 1.45, "Al–N, forming": 1.95}, "barrier_eV": {"r²SCAN+rVV10": 1.18, "rev-vdW-DF2": 1.14, "optB88-vdW": 1.21, "spread": "0.07 eV (6%)"}, "top_eV": {"r²SCAN+rVV10": 0.02, "rev-vdW-DF2": 0.22, "optB88-vdW": 0.12, "spread": "0.20 eV"}, "reaction_energy_with_the_by_product_in_the_gas_eV": {"r²SCAN+rVV10": -1.12, "rev-vdW-DF2": -1.02, "optB88-vdW": -1.14, "spread": "0.12 eV (11%)"}, "vibrations": "estimated", "log10_prefactor_per_second_at_250_C": 12.4}, "log10_rate_of_the_fastest_reaction_per_site_per_second": {"r²SCAN+rVV10": [-2.1, -2.2, -2.3], "rev-vdW-DF2": [-4.4, -4.1, -3.9], "optB88-vdW": [-3.2, -3.1, -3.0], "spread": [2.3, 1.9, 1.6]}, "other_reactions": [{"equation": "AlMe₃ → C₃H₈Al* + H*, by C–H scission", "doubts": ["Some of these results are doubtful; see the notes after them."], "r²SCAN+rVV10": {"top_eV": 0.31, "reaction_energy_eV": -0.86}, "notes_on_the_results": {"doubts": ["The search moved inhibitors by up to 1.6 Å across the face, and the energies include that. No barrier to those moves was calculated, so the layer may block more than this shows."]}}]}, "SiO₂": "It wasn't calculated, since this layer isn't shown to stay at any of these temperatures, by any of the methods."}, "precursor_on_a_layer_with_one_molecule_missing": {"W(110)": {"cell": "1.48 nm², with 123 atoms in the slab and its layer, 2×2 k-points and a cutoff of 510 eV", "not_searched": ["No further reaction was searched, since in the learned potential the precursor reacts freely with the face itself."], "whole_molecule": {"held_by": "bonding of its Al to the face's W and bonding of its C to the face's W", "shortest_distances_Å": {"its Al to the face's W": 2.75}, "height_of_its_Al_above_the_undisturbed_layer's_highest_heavy_atom_Å": -0.2, "bader_charge_of_the_bound_molecule_e": -0.06, "binding_energy_eV": {"r²SCAN+rVV10": -2.08, "rev-vdW-DF2": -1.74, "optB88-vdW": -1.72, "spread": "0.36 eV (17%)"}, "vibrations": "estimated", "desorption": {"log10_prefactor_per_second_at_250_C": 20.1, "log10_rate_constant_per_second": {"r²SCAN+rVV10": [-3.8, 0.8, 3.9], "rev-vdW-DF2": [0.2, 4.1, 6.6], "optB88-vdW": [0.5, 4.2, 6.8], "spread": [4.3, 3.4, 2.9]}}}, "fastest_reaction_by_r²SCAN+rVV10_at_250_C": {"equation": "AlMe₃ → AlMe₂* + Me*", "doubts": ["Some of these results are doubtful; see the notes after them."], "sort": "scission of its Al–Me bond", "lengths_at_its_top_Å": {"Al–C, parting": 2.44}, "barrier_eV": {"r²SCAN+rVV10": 0.11, "rev-vdW-DF2": 0.09, "optB88-vdW": 0.1, "spread": "0.02 eV (18%)"}, "top_eV": {"r²SCAN+rVV10": -1.97, "rev-vdW-DF2": -1.66, "optB88-vdW": -1.62, "spread": "0.35 eV (18%)"}, "reaction_energy_eV": {"r²SCAN+rVV10": -2.33, "rev-vdW-DF2": -1.97, "optB88-vdW": -1.84, "spread": "0.49 eV (21%)"}, "vibrations": "estimated", "log10_prefactor_per_second_at_250_C": 12.7, "notes_on_the_results": {"doubts": ["By r²SCAN+rVV10 at 250 °C its product mostly falls back, so its rate rests on the assumed further step, and would be higher if that is quicker, as when its parts move apart on the metal or one of them desorbs."]}}, "log10_rate_of_the_fastest_reaction_per_site_per_second": {"r²SCAN+rVV10": [2.9, 2.4, 1.9], "rev-vdW-DF2": [2.6, 2.0, -0.5], "optB88-vdW": [1.3, 0.8, -1.5], "spread": [1.6, 1.6, 3.4]}}, "SiO₂": "It wasn't calculated, since this layer isn't shown to stay at any of these temperatures, by any of the methods."}, "comparison": {"about": "These are calculated steps on ideal slabs, and no forecast of whether or where a film grows, even where the methods agree. A rule that we built on such steps called 22 of 50 published cases of selective deposition rightly (44%), where always saying “no selectivity” gets 25. What follows comes from the same states as the rates above. The precursor's uptake is how often an empty site gains it for at least a second. Where the bound molecule stays that long, every collision is assumed to count, less any that a calculated saddle before that state turns back. Otherwise it's the collisions times the chance of its likeliest reaction that leaves its central atom there. It has a range where a product can fall back or carry that atom off, or where the whole molecule, if it ignored its neighbours, would fill most sites but leaves within a second, as the further step that uses that state up takes a second or no time. Where r²SCAN+rVV10 has a by-product leave within that second, its calculated exit is the further step, and gives no range. By our own criterion the inhibitor stays where a lone molecule takes the layer's form within 100 s at 100 Pa, and then can't return to the gas within a second. A form that loses an H to a metal, or an acidic one to a bare metallic nitride's N or a metal's adsorbed O (whose hop to the metal is assumed), stays instead unless it's over 0.2 eV uphill in free energy, with that H adsorbed or gone as H₂ at 0.1 Pa, and always where we lack the H's energy. The layer is then taken to be complete, unless heat removes one of its molecules, or takes one over the top of a scission on a metal (other than a β hydrogen's), within a second, which may only thin it, and the precursor then has no rate. Nor has it where a form that wouldn't last crosses such a top, or loses one of two fragments other than H, sooner than it returns to the gas. Otherwise, where no form stays the surface is taken to be clean, though a few molecules may still break there, and where only another form does, whose layer wasn't calculated, the precursor has no rate. A layer is full by our own cut-off on what a further molecule gains, and a missing molecule's site is as it was before the inhibitor came. Further bonds, cross-links and reactions of a molecule's leftover ligands are left out, and only a few sorts of loss were searched. A form that has given off a by-product is assumed not to return, though on a hydroxylated oxide it might, by taking a neighbouring OH's proton.", "the_inhibitor's_fate": {"W(110)": {"note": "These leave out its decomposition, which has no calculated rate.", "r²SCAN+rVV10": ["stays unless it decomposes", "stays unless it decomposes", "stays unless it decomposes"], "rev-vdW-DF2": ["stays unless it decomposes", "stays unless it decomposes", "stays unless it decomposes"], "optB88-vdW": ["stays unless it decomposes", "stays unless it decomposes", "stays unless it decomposes"]}, "SiO₂": {"r²SCAN+rVV10": ["reacts too slowly to stay", "reacts too slowly to stay", "reacts too slowly to stay"], "rev-vdW-DF2": ["reacts too slowly to stay", "reacts too slowly to stay", "reacts too slowly to stay"], "optB88-vdW": ["reacts too slowly to stay", "reacts too slowly to stay", "reacts too slowly to stay"], "HSE06-D3(BJ)": ["reacts too slowly to stay", "reacts too slowly to stay", "reacts too slowly to stay"], "ωB97M-V": ["reacts too slowly to stay", "reacts too slowly to stay", "reacts too slowly to stay"]}}, "log10_of_the_precursor's_uptake_on_W(110)_over_that_on_SiO₂": {"without the inhibitor": {"r²SCAN+rVV10": [0.0, 0.0, 0.0], "rev-vdW-DF2": [0.0, 0.0, 0.0], "optB88-vdW": [0.0, 0.0, 0.0], "spread": [0.0, 0.0, 0.0]}}, "at_250_C": {"the inhibitor": "By r²SCAN+rVV10, on W(110) the inhibitor stays unless it decomposes, and on SiO₂ it reacts too slowly to stay. On W(110) no rate is given for the layer's loss by heat. On SiO₂ the inhibitor would react in about 10^4.9 s, so a longer dose or a slightly lower barrier would leave some of it. On SiO₂ the inhibitor's own barrier is rough, as its top is no saddle.", "without the inhibitor": "By r²SCAN+rVV10, on W(110) the precursor binds by 2.3 eV and stays, and is assumed to be taken up at every collision, which is an upper limit, as any barrier on its way in is left out. On SiO₂ the precursor is taken up by reacting (O–H* + AlMe₃ → O–AlMe₂* + CH₄), at about 10^4 s⁻¹. Its calculated uptake is within tenfold on the two by all 3 methods. It's over 1 s⁻¹ on both by all 3 methods."}}, "run_times": {"about": "Measured hours of all the calculations that this pair draws on, most of which other records share. A card is a GPU.", "programs": ["dft", "dft", "PET-MAD-S 1.6.0", "simple-dftd3 1.7"], "r²SCAN+rVV10": {"core_hours": 880.54}, "rev-vdW-DF2": {"core_hours": 140.92}, "optB88-vdW": {"core_hours": 159.24}, "HSE06-D3(BJ)": {"core_hours": 3.38, "card_hours": 0.13}, "ωB97M-V": {"core_hours": 9.04, "card_hours": 0.23}, "searches, and other runs": {"core_hours": 439.69, "card_hours": 0.23}}}